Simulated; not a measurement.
{"formula": "La3Sc2Ga3O12", "space_group": "Ia-3d", "property": "band gap", "method": {"name": "HSE06, without phonons or spin–orbit coupling, but for the values that name the coupling", "program": "dft", "known_error": "In our tests on crystals other than halides to which it gave 4 to 6 eV, HSE06 missed 14 measured band gaps by 0.4 eV on average, nearly always too narrow, and 28 edges of absorption by as much, either way."}, "structure": {"cell": {"a": 12.861}, "sites": [["La", "24c", 0.125, 0, 0.25], ["Sc", "16a", 0, 0, 0], ["Ga", "24d", 0.375, 0, 0.25], ["O", "96h", 0.0319, 0.0531, 0.6524]], "relaxed_in": "r²SCAN", "starting_structure": "a calculated one from the Materials Project"}, "values": {"band_gap_eV": 5.02, "gap_type": "direct", "valence_top_at": "Γ", "conduction_bottom_at": "Γ", "least_direct_gap_eV": 5.02, "band_gap_with_spin_orbit_eV": 5.01}, "ground_state": {"method": "r²SCAN", "program": "dft", "energy_above_hull_meV_per_atom": 0, "band_gap_eV": 3.94, "magnetic_order": "none"}, "notes_on_the_results": {"notes": ["The gap with spin–orbit coupling is HSE06's, less the 0.01 eV that the coupling takes from the gap in r²SCAN on this structure."]}, "run_times": {"this_property": ["HSE06 single point (80 atoms, 2×2×2 k-mesh): 36 s on 32 vCPUs (Intel Xeon).", "r²SCAN+SOC single point with band energies (80 atoms, 2×2×2 k-mesh, with a search for the band edges over many further k-points): 98 s on 16 vCPUs (Intel Xeon).", "Together these used 45 vCPU-minutes.", "Of these, the runs added for a study of the band edges with spin–orbit coupling (methods run: r²SCAN+SOC) used 26 vCPU-minutes.", "A calculation may also rest on runs that weren't added for it."]}}